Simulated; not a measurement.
{"formula": "CrMnRu", "space_group": "Imma", "property": "magnetic ordering temperature, exchange couplings and magnons", "method": {"name": "r²SCAN linear response, with a classical Monte Carlo", "program": "The DFT code and UppASD 6.0.2"}, "notes": ["The spins are turned slightly, with all the electrons free to relax, and the energy is mapped on E = −Σ J e·e over pairs of unit vectors, so a positive J favours parallel spins.", "The model leaves out anisotropy, which can hold a collinear order against a small gain.", "The Curie–Weiss temperature is much rougher than an ordering temperature, and can have the wrong sign where couplings compete.", "A coupling's neighbours are the number of such pairs that an atom of its first site has, on average.", "The remaining notes are on the crystal's structure and ground state.", "r²SCAN can give a metal moments that are too large, or that the real one lacks, and can choose the wrong order."], "caution": "Some of these results are doubtful; see the notes after them.", "structure": {"cell": {"a": 4.723, "b": 4.735, "c": 6.551}, "sites": [["Cr", "4c", 0.25, 0.25, 0.25], ["Mn", "4a", 0, 0, 0], ["Ru", "4e", 0, 0.25, 0.628]], "relaxed_in": "r²SCAN", "starting_structure": "a calculated one from the Alexandria database"}, "values": {"curie_temperature_K": null, "mean_field_temperature_K": null, "curie_weiss_temperature_K": -1360, "model_keeps_the_order": false, "magnon_bandwidth_meV": null, "mean_spins_with_what_they_induce_μB": {"Cr": 0.78, "Mn": 1.34}, "chief_couplings": [{"pair": "Cr–Mn", "distance_Å": 2.34, "neighbours": 4, "spins": "opposed", "J_meV": -65.6}, {"pair": "Cr–Mn", "distance_Å": 4.08, "neighbours": 4, "spins": "opposed", "J_meV": -2.0}, {"pair": "Cr–Mn", "distance_Å": 4.08, "neighbours": 4, "spins": "opposed", "J_meV": -0.1}, {"pair": "Cr–Cr", "distance_Å": 2.36, "neighbours": 2, "spins": "parallel", "J_meV": -64.8}, {"pair": "Cr–Cr", "distance_Å": 4.04, "neighbours": 4, "spins": "parallel", "J_meV": 1.5}, {"pair": "Cr–Cr", "distance_Å": 4.68, "neighbours": 4, "spins": "parallel", "J_meV": 5.3}, {"pair": "Cr–Cr", "distance_Å": 4.68, "neighbours": 4, "spins": "parallel", "J_meV": -3.6}, {"pair": "Cr–Cr", "distance_Å": 4.73, "neighbours": 2, "spins": "parallel", "J_meV": 15.0}, {"pair": "Cr–Cr", "distance_Å": 4.73, "neighbours": 2, "spins": "parallel", "J_meV": -7.1}, {"pair": "Mn–Mn", "distance_Å": 2.37, "neighbours": 2, "spins": "parallel", "J_meV": -92.1}, {"pair": "Mn–Mn", "distance_Å": 4.04, "neighbours": 4, "spins": "parallel", "J_meV": 2.4}, {"pair": "Mn–Mn", "distance_Å": 4.73, "neighbours": 2, "spins": "parallel", "J_meV": 37.7}, {"pair": "Mn–Mn", "distance_Å": 4.73, "neighbours": 2, "spins": "parallel", "J_meV": -3.3}, {"pair": "Mn–Mn", "distance_Å": 7.1, "neighbours": 2, "spins": "parallel", "J_meV": -9.1}]}, "ground_state": {"method": "r²SCAN", "program": "dft", "energy_above_hull_meV_per_atom": 307, "magnetic_order": "ferrimagnetic"}, "notes_on_the_results": {"notes": ["In this calculation it is a metal. The moment on Ru (0.19 μB) counts as induced, and not as a spin. Induced moments are by Hirshfeld's partitioning.", "All of one atom's couplings add up to: Cr +171, Mn +150 meV. In such a sum each counts as positive where it favours this order. The model fades them out between 12 and 24 Å, and each sum is of the faded ones, though the chief couplings are given whole. In the model, parallel spins lie 270 meV per spin above this order, with the structure held.", "Cooled in UppASD, the model ends in a spiral or canted state, 52 meV per spin below this order. That gain is 39.1% of the cooled state's energy. In that state the Cr–Mn pairs at 2.34 Å that are opposed in this order have a mean cosine of 0.00, and the Mn–Mn pairs at 2.37 Å that are parallel in this order have a mean cosine of −1.00.", "In a classical Monte Carlo (UppASD) the cooled state orders at 726 K, against 1260 K in mean field. Since that state isn't the collinear order that was calculated, neither of its temperatures is given as a value. Couplings from small turns may not hold so far from the calculated order, so they suggest only that turning some spins would lower it. Pairs with the small moments of Cr carry 70% of the couplings. Such moments change their size as they turn, which the model leaves out, so the temperatures are rough. In a ferrimagnet the Curie–Weiss temperature describes only the susceptibility far above the transition, and says little about the transition itself.", "The response is on a k-mesh of 1,331 points, with a smearing of 0.1 eV.", "A metal's distant couplings converge slowly. In our test on 142 metals of up to 16 atoms, by the force theorem, a k-mesh 1.5 times as fine, with the couplings faded out by 36 Å, changed the mean-field temperature by a median 1%. It changed those stiffnesses and magnon speeds that we would give as values by a median 3%, and one in ten by over 14%, and it reversed the order's stability against small turns in 9 of the metals."]}, "run_times": {"this_property": ["r²SCAN single point (6 atoms, 192 k-points, spin-polarised, light settings): 9 s on 4 vCPUs (AMD EPYC).", "r²SCAN single point with exchange couplings (6 atoms, 11×11×11 k-mesh, spin-polarised): 14 min on 8 vCPUs (Intel Xeon).", "UppASD, classical Heisenberg Monte Carlo temperature scan with the model's ground state (4 spins and 6,364 couplings per cell, supercells of some thousands of spins): 13 min on 4 vCPUs (AMD EPYC).", "Together these used 2.8 vCPU-hours."]}}